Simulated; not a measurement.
{"formula": "Sc2Pt", "space_group": "P-62m", "property": "optical response and colour of a metal", "method": {"name": "r²SCAN", "program": "dft", "known_error": "In our tests on 21 metals, its reflectance near 633 nm missed the measured one by 4 percentage points in the median, but by 19 to 28 in copper, TiN and AuAl₂, and in an earlier test by 38 in VN."}, "notes": ["The spectrum is that of independent particles, without local fields or spin–orbit coupling. The free electrons' damping isn't calculated, but taken as 0.1 eV. The transitions between bands are smeared by 0.1 eV, and their lifetimes, which would smooth peaks and dips, are left out.", "A reflectance is a flat surface's at normal incidence, and the colour is that of its mirror reflection in daylight. They and ε are means over polarisations. The film is free-standing and has that mean ε, and the sunlight is AM1.5G. The sphere is far smaller than the wavelength, and a value for a range is a mean over photon energy.", "The lowest plasmon is taken as the first energy at which ε₁ rises through zero with an ε₂ under 2, or under 5 if that zero is sharp. The strongest peak of energy loss can lie far higher. Over 8 eV ε₁ often grazes zero, so the plasmon can be many eV wide, and another zero could have counted. Its energy hasn't been tested against measurement."], "structure": {"cell": {"a": 6.894, "c": 4.468}, "sites": [["Sc", "3f", 0.4134, 0, 0], ["Sc", "3g", 0.7425, 0, 0.5], ["Pt", "1a", 0, 0, 0], ["Pt", "2d", "1/3", "2/3", 0.5]], "relaxed_in": "r²SCAN", "starting_structure": "a calculated one from the Alexandria database"}, "values": {"unscreened_plasma_energy_of_free_electrons_eV": 2.38, "least_unscreened_plasma_energy_over_polarisations_eV": 1.76, "polarisation_of_plasmon_and_onset": "along c", "lowest_plasmon_eV": 12.8, "interband_onset_eV": null, "reflectance_percent": {"450 nm": 38, "550 nm": 36, "633 nm": 46, "650 nm": 48}, "permittivity_at_633_nm": {"ε1": -0.79, "ε2": 13}, "interband_ε2": {"0.5 eV": 38, "0.75 eV": 18, "1 eV": 20, "1.25 eV": 23, "1.5 eV": 19, "2 eV": 12, "3 eV": 10, "5 eV": 11}, "plasmonic_quality_−ε1/ε2_at_633_nm": 0.06, "colour_CIELAB": {"L*": 68, "a*": 5, "b*": 1, "C*": 5}, "sunlight_absorbed_by_an_opaque_piece_percent": 52, "daylight_through_a_10_nm_film_percent": 40, "width_of_hyperbolic_range_eV": 0.0, "absorption_of_a_small_sphere_in_water_um2_per_um3": {"400 to 700 nm": 16, "700 to 1350 nm": 7.3}, "mean_interband_ε2_from_800_to_2500_nm": 21}, "ground_state": {"method": "r²SCAN", "program": "dft", "energy_above_hull_meV_per_atom": 55, "magnetic_order": "none"}, "notes_on_the_results": {"notes": ["The free electrons' plasma energy is 2.38 eV (1.8 across c and 3.3 along c). The plasmon is given for light polarised along c, where the crystal conducts best. That polarisation's ε₁ first rises through zero at 1.28 eV, but with an ε₂ of 9.6 that is too damped to count as a plasmon. The lowest zero that is sharp, or has little loss, is the plasmon at 12.80 eV.", "Up to 8 eV, the mean ε₂ of the transitions between bands has local peaks of 23 at 1.2 eV and 14 at 3.8 eV. For light polarised along c, the ε₂ of the transitions between bands is already over 1 at 0.3 eV, the lowest energy that is looked at, so no onset is given. A clear window, in which it stays under 1 just above the plasmon, is looked for only where the plasmon lies under 5 eV.", "At 633 nm, by axis, ε is −2.0 + 16i across c and 1.7 + 7.6i along c. Depending on the polarisation, it reflects 53% across c and 34% along c, a contrast of 19 points.", "Between 0.5 and 5 eV, a small sphere of it in water absorbs with its most prominent peak at 2.08 eV, where its cross-section for each volume is 17 μm² per μm³ and ε is −0.33 + 12i for the polarisation that absorbs most. By 5 eV that cross-section has risen further, to 48. The sphere's plasmon needs ε₁ near −3.5 and a small ε₂.", "From 0.68 eV to 1.28 eV, ε₁ is negative for one polarisation and positive for another, and that is the widest of several such stretches. But to count as hyperbolic it has to be larger in size than ε₂ in both, and no such range is 0.05 eV wide. Within that stretch it comes nearest at 0.94 eV, where ε is 13 + 22i across c and −8.0 + 13i along c.", "The remaining notes are on the crystal's structure and ground state.", "The crystal lies 55 meV per atom above another structure of this formula, a measured one (COD 2106085) in space group Pnma."]}, "run_times": {"this_property": ["r²SCAN single point with independent-particle optics (9 atoms, 490 k-points, 159 bands, k·p interpolation between the k-points): 1.8 min on 4 vCPUs (Intel Xeon)."]}}